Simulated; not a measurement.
{"formula": "Ti9O17", "space_group": "P-1", "property": "electronic permittivity and Born charges", "method": {"name": "HSE06 perturbation theory, with the ions held, on the structure from r²SCAN+U (U = 1.4 eV on Ti), in its magnetic order", "program": "dft", "known_error": "In our tests of HSE06 on 15 magnetic insulators, beside four in which it gave no value or didn't finish, the electronic permittivity was typically 6% from the measured one, and no crystal's mean error was much over 10%, except in two compounds of Eu, whose values were 20 and 51% too high."}, "notes": ["The indices and the reflectance, at normal incidence, hold well below the gap and above the vibrations, and the polarisability is by Clausius and Mossotti's relation. A single permittivity is a mean over directions, and the single index and the reflectance follow from the mean electronic permittivity. The principal indices are listed lowest first, and the birefringence is their spread.", "Tensors have x along a and y in the plane of a and b, and a Born tensor is that of the atom at its site's listed position, with a row for each direction of the field. An element's sites are numbered in the structure's order.", "The structure's stability wasn't tested in HSE06.", "The remaining notes are on the crystal's structure and ground state.", "r²SCAN+U can choose the wrong magnetic order, or give one to a crystal that really has none.", "A U can give moments to a compound with one d electron that really has none, as it does the metal SrVO₃, and VO₂, whose ions really pair."], "caution": "Some of these results are doubtful; see the notes after them.", "values": {"electronic_permittivity": 6.56, "refractive_index": 2.56, "principal_refractive_indices": [2.349, 2.413, 2.886], "birefringence": 0.537, "reflectance_below_the_gap": 0.192, "electronic_polarisability_Å3_per_formula_unit": 42.8, "electronic_permittivity_tensor": [[6.68, 1.02, 0.77], [1.02, 6.48, 0.85], [0.77, 0.85, 6.51]], "born_charges_e": [{"site": "Ti1", "mean": 6.3, "tensor": [[6.3, 1.16, 0.25], [1.36, 5.8, 1.09], [-0.28, 0.33, 6.8]]}, {"site": "Ti2", "mean": 7.19, "tensor": [[7.35, 0.54, 1.33], [0.75, 7.3, 0.73], [0.69, 0.95, 6.93]]}, {"site": "Ti3", "mean": 6.18, "tensor": [[6.01, 1.33, 0.25], [0.61, 6.02, 0.65], [0.06, 0.83, 6.5]]}, {"site": "Ti4", "mean": 5.98, "tensor": [[6.19, -0.64, 0.38], [0.22, 6.23, -0.16], [0.8, 0.06, 5.52]]}, {"site": "Ti5", "mean": 6.06, "tensor": [[5.93, 0.65, 0.96], [0.44, 6.74, 0.23], [1.03, 0.96, 5.52]]}, {"site": "Ti6", "mean": 6.25, "tensor": [[6.34, 0.72, 0.08], [1.37, 5.59, 0.81], [0.83, 0.59, 6.83]]}, {"site": "Ti7", "mean": 5.34, "tensor": [[5.42, 1.08, -0.01], [0.42, 5.71, 0.12], [0.51, 0.38, 4.89]]}, {"site": "Ti8", "mean": 3.14, "tensor": [[3.27, -0.58, -1.77], [-0.04, 2.64, -0.82], [-1.49, -1.27, 3.52]]}, {"site": "Ti9", "mean": 3.56, "tensor": [[3.66, -1.77, 0.32], [-1.4, 4.11, -0.96], [0.25, -0.74, 2.92]]}, {"site": "Ti10", "mean": 6.01, "tensor": [[6.26, 1.48, 0.28], [0.79, 5.49, 0.47], [-0.14, 0.47, 6.27]]}, {"site": "O1", "mean": -2.97, "tensor": [[-4.54, -1.69, 0.29], [-1.92, -1.91, 0.22], [-0.63, 0.39, -2.47]]}, {"site": "O2", "mean": -3.34, "tensor": [[-3.8, 0.84, -1.74], [-0.04, -3.5, -0.66], [-1.83, -0.21, -2.73]]}, {"site": "O3", "mean": -3.02, "tensor": [[-2.93, -0.84, 1.13], [-1.16, -2.08, 0.23], [0.74, -0.46, -4.05]]}, {"site": "O4", "mean": -3.06, "tensor": [[-3.41, -1.38, 1.48], [-1.72, -2.5, 0.66], [0.58, -0.18, -3.28]]}, {"site": "O5", "mean": -3.13, "tensor": [[-3.4, 0.61, -1.37], [0.65, -3.9, -0.2], [-1.02, -0.1, -2.09]]}, {"site": "O6", "mean": -3.19, "tensor": [[-2.77, 0.36, -1.02], [1.28, -4.62, 0.09], [-1.15, -0.51, -2.16]]}, {"site": "O7", "mean": -3.04, "tensor": [[-2.92, -1.07, 0.52], [-1.25, -2.47, -0.69], [0.22, -0.86, -3.73]]}, {"site": "O8", "mean": -2.56, "tensor": [[-2.51, -0.31, 1.63], [-0.77, -1.63, 0.47], [0.73, -0.19, -3.53]]}, {"site": "O9", "mean": -3.11, "tensor": [[-2.82, 0.4, -1.1], [0.95, -4.38, -0.06], [-1.09, -0.11, -2.12]]}, {"site": "O10", "mean": -3.02, "tensor": [[-3.16, 0.48, -1.37], [0.29, -3.73, -0.32], [-1.17, 0.07, -2.16]]}, {"site": "O11", "mean": -2.84, "tensor": [[-1.58, -0.35, 0.19], [0.33, -3.96, -0.03], [0.14, -0.48, -2.97]]}, {"site": "O12", "mean": -2.24, "tensor": [[-2.18, 1.53, 0.3], [0.74, -2.5, -0.02], [-0.02, 0.12, -2.04]]}, {"site": "O13", "mean": -3.0, "tensor": [[-3.15, -1.25, 0.4], [-1.04, -2.15, -0.38], [1.34, 0.18, -3.7]]}, {"site": "O14", "mean": -2.92, "tensor": [[-2.92, -1.23, 0.01], [-1.16, -2.12, -0.78], [0.02, -0.71, -3.72]]}, {"site": "O15", "mean": -2.12, "tensor": [[-2.07, 1.02, 0.03], [1.16, -2.29, 0.66], [-0.06, 0.96, -1.99]]}, {"site": "O16", "mean": -3.04, "tensor": [[-3.22, 0.32, -1.33], [0.67, -3.74, -0.26], [-0.96, -0.52, -2.14]]}, {"site": "O17", "mean": -2.69, "tensor": [[-2.53, -0.57, 0.66], [-0.45, -1.59, -0.21], [2.12, 0.68, -3.95]]}]}, "structure": {"cell": {"a": 5.552, "b": 7.138, "c": 14.78, "alpha": 96.51, "beta": 90.69, "gamma": 108.36}, "sites": [["Ti", "1a", 0, 0, 0], ["Ti", "1c", 0, 0.5, 0], ["Ti", "2i", 0.1576, 0.399, 0.7749], ["Ti", "2i", 0.1652, 0.9017, 0.7738], ["Ti", "2i", 0.252, 0.4093, 0.3385], ["Ti", "2i", 0.2609, 0.9103, 0.3436], ["Ti", "2i", 0.2964, 0.3107, 0.5418], ["Ti", "2i", 0.3032, 0.8104, 0.5451], ["Ti", "2i", 0.4192, 0.8027, 0.1174], ["Ti", "2i", 0.4274, 0.3, 0.1101], ["O", "2i", 0.0384, 0.8224, 0.4543], ["O", "2i", 0.0416, 0.1144, 0.7281], ["O", "2i", 0.0503, 0.6304, 0.1252], ["O", "2i", 0.0944, 0.7578, 0.6432], ["O", "2i", 0.1294, 0.2881, 0.0368], ["O", "2i", 0.1412, 0.6156, 0.3065], ["O", "2i", 0.1985, 0.2629, 0.2241], ["O", "2i", 0.2111, 0.0278, 0.8933], ["O", "2i", 0.2851, 0.686, 0.8049], ["O", "2i", 0.2948, 0.0157, 0.0788], ["O", "2i", 0.2924, 0.5317, 0.4772], ["O", "2i", 0.3481, 0.1882, 0.4051], ["O", "2i", 0.351, 0.6625, 0.987], ["O", "2i", 0.384, 0.449, 0.658], ["O", "2i", 0.4663, 0.1131, 0.5694], ["O", "2i", 0.4576, 0.413, 0.8439], ["O", "2i", 0.4885, 0.9487, 0.2495]], "relaxed_in": "r²SCAN+U (U = 1.4 eV on Ti)", "starting_structure": "a measured one from the Crystallography Open Database"}, "ground_state": {"method": "r²SCAN+U", "program": "dft", "energy_above_hull_meV_per_atom": 5, "magnetic_order": "antiferromagnetic"}, "notes_on_the_results": {"notes": ["Where the gap without exact exchange is narrow or closed, as it is here, HSE06's electronic permittivity can be far off."]}, "run_times": {"this_property": ["HSE06 single point (52 atoms, 18 k-points, spin-polarised): 68 min on 16 vCPUs (AMD EPYC).", "HSE06 DFPT permittivity and Born charges with their ground state (52 atoms, 18 k-points, further k-points of its own for the field's response, spin-polarised): 40 min on 32 vCPUs (AMD EPYC).", "Together these used 40 vCPU-hours."]}}